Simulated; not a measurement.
{"formula": "Y8NiSn2", "space_group": "C2/m", "property": "relaxed structure and formation energy", "method": {"name": "r²SCAN", "program": "dft", "known_error": "On alloys and other crystals with few anions or none in our tests, it missed measured formation enthalpies by 0.05 eV per atom and volumes by 1.5% on average. Its competing phases and elements may have used any of our builds. Put on one zero, their energies agreed within 0.13 meV per atom in nine of ten, but about one magnetic run in fifty ended in another state."}, "notes": ["A learned potential took the relaxation's first steps, and DFT finished it. No distortion of lower symmetry was looked for, except any that an order of spins or orbitals brings, so the crystal may be unstable against one.", "The values with spin–orbit coupling rest on a further run, with no atom moved. All the others leave it out.", "The hull is built from a list of measured and predicted phases of these elements, in the same method. Most of those were relaxed by a learned potential and then loosely by DFT, which in a few left the potential's cell as it was.", "In our tests the cohesive energies of 22 transition metals missed by 0.4 eV per atom on average, and a compound carries its elements' errors in proportion.", "The states at the Fermi level are averaged over about 0.1 eV.", "A label such as Y1 counts that element's sites, in the structure's order.", "The formation energy is relative to hcp Y (ferromagnetic in r²SCAN, unlike the real metal; the moments lower that metal by about 40 meV per Y atom), ferromagnetic fcc Ni and grey Sn.", "Our list of phases has no other structure of this formula, so none was compared.", "r²SCAN puts grey tin, the reference for Sn, about 0.1 eV per atom too far below white tin, the metal (against the real difference in Mehl et al., arXiv:2010.07168). So a metal's formation energy can be about 0.1 eV too high for each Sn atom, as our fit to measured intermetallics also finds, with a wide scatter. That changes its energy above the hull only where elemental Sn is a competing phase."], "structure": {"cell": {"a": 19.062, "b": 4.847, "c": 6.846, "beta": 101.66}, "sites": [["Y", "4i", 0.0923, 0, 0.4832], ["Y", "4i", 0.1421, 0, 0.0129], ["Y", "4i", 0.2811, 0, 0.6749], ["Y", "4i", 0.4872, 0, 0.2156], ["Ni", "2a", 0, 0, 0], ["Sn", "4i", 0.3194, 0, 0.2378]], "relaxed_in": "r²SCAN", "before_relaxation": {"source": "a calculated one from the Alexandria database", "space_group": "C2/m", "cell": {"a": 19.042, "b": 4.919, "c": 6.788, "beta": 102.66}, "sites": [["Y", "4i", 0.0919, 0, 0.4773], ["Y", "4i", 0.1436, 0, 0.0065], ["Y", "4i", 0.2829, 0, 0.6776], ["Y", "4i", 0.4847, 0, 0.2177], ["Ni", "2a", 0, 0, 0], ["Sn", "4i", 0.3178, 0, 0.2374]]}}, "values": {"formation_energy_eV_per_atom": -0.382, "energy_above_hull_meV_per_atom": 113, "cohesive_energy_eV_per_atom": 4.39, "band_gap_eV": 0.0, "states_at_fermi_level_per_eV_per_atom": 0.78, "unenhanced_sommerfeld_coefficient_mJ_per_K2_per_mol_of_atoms": 1.83, "density_g_per_cm3": 5.4, "volume_Å3_per_atom": 28.15, "magnetic_order": "none", "formation_energy_with_spin_orbit_eV_per_atom": -0.382, "band_gap_with_spin_orbit_eV": 0.0, "states_at_fermi_level_with_spin_orbit_per_eV_per_atom": 0.78, "dimensions_of_bonding": 3, "is_polar": false, "nearest_neighbours_Å": {"Y–Ni": 2.69, "Y–Sn": 3.14}, "neighbours": {"Y1": "2 Sn at 3.32 Å, 1 Ni at 3.42 Å and 10 Y at 3.43 to 3.73 Å", "Y2": "1 Ni at 2.69 Å, 3 Sn (2 at 3.14 and 1 at 3.42 Å) and 7 Y at 3.36 to 3.85 Å", "Y3": "4 Sn (3 at 3.22 and 1 at 3.77 Å) and 8 Y at 3.36 to 3.85 Å", "Y4": "2 Ni at 2.87 Å, 7 Y at 3.09 to 3.70 Å and 1 Sn at 3.23 Å", "Ni": "8 Y (2 at 2.69, 4 at 2.87 and 2 at 3.42 Å) [distorted cube]", "Sn": "10 Y at 3.14 to 3.77 Å"}, "lowest_mixture_of_other_formulas": [{"formula": "Y5Sn3", "space_group": "P6_3/mcm", "share_of_atoms": 0.485, "formation_energy_eV_per_atom": -0.866, "structure_is_from": "the Materials Project"}, {"formula": "Y3Ni", "space_group": "Pnma", "share_of_atoms": 0.364, "formation_energy_eV_per_atom": -0.206, "structure_is_from": "the Materials Project"}, {"formula": "Y", "share_of_atoms": 0.151}], "energy_above_that_mixture_meV_per_atom": 113}, "notes_on_the_results": {"notes": ["No lower state came from starting with parallel spins. The first, coarse run had moments, which died in the relaxation."]}, "run_times": {"relaxation_and_ground_state": ["The learned potential PET-OMat, first guess at the structure, which DFT may not use (11 atoms): 10 s on 4 vCPUs (AMD EPYC).", "r²SCAN single point, 2 runs (11 atoms): 27 s (135 k-points, light settings) and 43 s (36 k-points, spin-polarised) on 4 vCPUs (Intel Xeon).", "r²SCAN single point, 3 runs (11 atoms): from 10 s to 23 s (both of those: 135 k-points, spin-polarised, light settings) on 16 vCPUs, summing to 51 s.", "r²SCAN relaxation, 2 runs (11 atoms, 128 k-points, spin-polarised): 3.2 min (13 steps) and 3.8 min (12 steps) on 16 vCPUs (Intel Xeon).", "r²SCAN single point with band energies (11 atoms, 144 k-points, bands at 225 k-points): 19 s on 16 vCPUs (Intel Xeon).", "r²SCAN single point with density of states (11 atoms, 72 k-points, 576-point k-mesh for the density of states): 12 s on 16 vCPUs (AMD EPYC).", "r²SCAN+SOC single point with density of states (11 atoms, 72 k-points, 576-point k-mesh for the density of states): 34 s on 16 vCPUs (AMD EPYC).", "Together these used 2.5 vCPU-hours."]}}